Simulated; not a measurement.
{"formula": "Y2MgGeO6", "space_group": "R-3", "property": "spin–orbit splittings at the band edges", "method": {"name": "r²SCAN with spin–orbit coupling", "program": "dft", "known_error": "In our tests on 11 semiconductors with no atom heavier than tellurium, r²SCAN's split-off energies were typically 5% under the measured ones (in Carrier and Wei, arXiv:cond-mat/0403409), while its gaps are usually too narrow, and its spin splittings have had only one test against measurement (Sakano et al., arXiv:1205.3005)."}, "notes": ["The bands, and so the gap, were made self-consistent with spin–orbit coupling, with no atom moved.", "The crystal has an inversion, which with time reversal keeps every level twofold, so no band's spins are split.", "The remaining notes are on the crystal's structure and ground state.", "The gap in r²SCAN is typically 20 to 30% too narrow, by our tests."], "values": {"r²SCAN_gap_without_the_coupling_eV": 5.78, "r²SCAN_gap_with_the_coupling_eV": 5.78, "valence_top_at": "Γ", "conduction_bottom_at": "Γ", "valence_spin_splitting_meV": 0, "valence_spin_splitting_coefficient_α_eV_Å": 0, "conduction_spin_splitting_meV": 0, "conduction_spin_splitting_coefficient_α_eV_Å": 0}, "structure": {"cell": {"a": 5.422, "c": 12.884}, "sites": [["Y", "6c", 0, 0, 0.2582], ["Mg", "3a", 0, 0, 0], ["Ge", "3b", 0, 0, 0.5], ["O", "18f", 0.0208, 0.4204, 0.2502]], "relaxed_in": "r²SCAN", "starting_structure": "a calculated one from the Alexandria database"}, "ground_state": {"method": "r²SCAN", "program": "dft", "energy_above_hull_meV_per_atom": 52, "magnetic_order": "none"}, "notes_on_the_results": {"notes": ["Without the coupling, neither edge is a threefold level that lies clear of the other bands, so no split-off energy is given.", "The remaining notes are on the crystal's structure and ground state.", "The crystal lies 52 meV per atom above another structure of this formula, one from our own calculations in space group P2_1/c."]}, "run_times": {"this_property": ["r²SCAN+SOC single point with band energies (10 atoms, 98 k-points, with a search for the band edges over many further k-points): 7 s on 16 vCPUs (AMD EPYC)."]}}